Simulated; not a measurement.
{"formula": "Li2GaVO4", "space_group": "P-1", "property": "electric field gradients and quadrupole couplings", "method": {"name": "r²SCAN+U (U = 1 eV on V)", "program": "dft", "known_error": "In our tests on 74 crystals, none a known magnet or with a U, 83 quadrupole couplings lay typically 10% from the measured ones, but small ones can be far off, and in four salts with nearly degenerate d orbitals Fe's Mössbauer splittings were mostly 1.6 to 3 times too large."}, "notes": ["The gradients are for atoms at rest. Vzz is the tensor's principal value of largest size. A coupling is the size of eQVzz/h, for the isotope's tabulated quadrupole moment Q (Stone, IAEA, INDC(NDS)-0833, 2021). A site's number counts its element's sites in the structure's order.", "The gradients are those of the magnetic state, whose order, uneven filling of the orbitals or slight distortion can give a site a gradient or an asymmetry that the structure's symmetry forbids. Where it makes a site's atoms differ, the largest is given. An NQR line leaves out the hyperfine field of that order, which would split it.", "The remaining notes are on the crystal's structure and ground state.", "In our tests on oxides, the gap in r²SCAN with a U missed measured ones by 0.5 eV on average, and was about as often too wide as too narrow.", "r²SCAN+U can choose the wrong magnetic order, or give one to a crystal that really has none."], "caution": "Some of these results are doubtful; see the notes after them.", "structure": {"cell": {"a": 5.075, "b": 5.9, "c": 7.711, "alpha": 79.44, "beta": 71.3, "gamma": 89.74}, "sites": [["Li", "2i", 0.5004, 0.0807, 0.6679], ["Li", "2i", 0.4971, 0.2424, 0.0052], ["Li", "2i", 0.4991, 0.5919, 0.6667], ["Ga", "1a", 0, 0, 0], ["Ga", "2i", -0.003, 0.1619, 0.3334], ["V", "1c", 0, 0.5, 0], ["V", "2i", 0.0009, 0.6628, 0.3342], ["O", "2i", 0.2238, 0.1225, 0.5039], ["O", "2i", 0.2257, 0.9566, 0.1709], ["O", "2i", 0.2248, 0.2895, 0.841], ["O", "2i", 0.228, 0.7989, 0.8361], ["O", "2i", 0.225, 0.4491, 0.1739], ["O", "2i", 0.23, 0.6274, 0.5065]], "relaxed_in": "r²SCAN+U (U = 1 eV on V)", "starting_structure": "a calculated one from the Materials Project"}, "values": {"sites": {"Li1": {"Vzz_1e21_V_per_m2": 0.036, "asymmetry": 0.47, "isotope": "7Li", "quadrupole_coupling_size_MHz": 0.035, "highest_NQR_line_MHz": 0.018}, "Li2": {"Vzz_1e21_V_per_m2": 0.046, "asymmetry": 0.34, "isotope": "7Li", "quadrupole_coupling_size_MHz": 0.044, "highest_NQR_line_MHz": 0.023}, "Li3": {"Vzz_1e21_V_per_m2": 0.051, "asymmetry": 0.73, "isotope": "7Li", "quadrupole_coupling_size_MHz": 0.049, "highest_NQR_line_MHz": 0.027}, "Ga1": {"Vzz_1e21_V_per_m2": 2.22, "asymmetry": 0.66, "Vzz_axis": "at 77° to its shortest bond (to O)", "isotope": "69Ga", "quadrupole_coupling_size_MHz": 9.17, "highest_NQR_line_MHz": 4.91}, "Ga2": {"Vzz_1e21_V_per_m2": -1.59, "asymmetry": 1.0, "isotope": "69Ga", "quadrupole_coupling_size_MHz": 6.59, "highest_NQR_line_MHz": 3.81}, "V1": {"Vzz_1e21_V_per_m2": -7.85, "asymmetry": 0.31, "isotope": "51V", "quadrupole_coupling_size_MHz": 9.88, "highest_NQR_line_MHz": 2.1}, "V2": {"Vzz_1e21_V_per_m2": 8.4, "asymmetry": 0.39, "isotope": "51V", "quadrupole_coupling_size_MHz": 10.6, "highest_NQR_line_MHz": 2.23}, "O1": {"Vzz_1e21_V_per_m2": -2.01, "asymmetry": 0.49, "isotope": "17O", "quadrupole_coupling_size_MHz": 1.24, "highest_NQR_line_MHz": 0.357}, "O2": {"Vzz_1e21_V_per_m2": -1.94, "asymmetry": 0.57, "isotope": "17O", "quadrupole_coupling_size_MHz": 1.2, "highest_NQR_line_MHz": 0.341}, "O3": {"Vzz_1e21_V_per_m2": -0.8, "asymmetry": 0.82, "isotope": "17O", "quadrupole_coupling_size_MHz": 0.493, "highest_NQR_line_MHz": 0.134}, "O4": {"Vzz_1e21_V_per_m2": -2.19, "asymmetry": 0.83, "isotope": "17O", "quadrupole_coupling_size_MHz": 1.36, "highest_NQR_line_MHz": 0.369}, "O5": {"Vzz_1e21_V_per_m2": 0.91, "asymmetry": 0.83, "isotope": "17O", "quadrupole_coupling_size_MHz": 0.562, "highest_NQR_line_MHz": 0.153}, "O6": {"Vzz_1e21_V_per_m2": 1.36, "asymmetry": 0.23, "isotope": "17O", "quadrupole_coupling_size_MHz": 0.843, "highest_NQR_line_MHz": 0.25}}}, "ground_state": {"method": "r²SCAN+U", "program": "dft", "energy_above_hull_meV_per_atom": 33, "magnetic_order": "antiferromagnetic"}, "notes_on_the_results": {"notes": ["By Löwdin's projections, Ga1's p orbital along the axis of Vzz holds 0.46 electrons, and the two across it 0.46 each on average; Ga2's p orbital along the axis of Vzz holds 0.46 electrons, and the two across it 0.47 each on average. These counts move charge from anions to cations, so they compare only between sites with like neighbours, and to about 0.03 electron. In our tests an imbalance of under 0.2 electron followed the gradient poorly.", "Where the asymmetry is near 1, Vzz's sign and axis say little.", "The remaining notes are on the crystal's structure and ground state.", "The electrons with a U may settle in several states, and this is the lowest that a search found in this cell."]}, "run_times": {"this_property": ["r²SCAN+U single point with electric field gradients (48 atoms, 144 k-points, spin-polarised): 2.3 min on 16 vCPUs (Intel Xeon).", "r²SCAN+U single point (48 atoms, 144 k-points, spin-polarised): 3.5 min on 16 vCPUs (Intel Xeon).", "Together these used 91 vCPU-minutes."]}}